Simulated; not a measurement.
{"formula": "Hf2TaNi9", "space_group": "P4/mmm", "property": "plasma frequency and Fermi velocity", "method": {"name": "r²SCAN", "program": "The DFT code and BoltzTraP2 26.3.1", "known_error": "In our tests on 28 metals, its plasma frequencies missed the measured ones by 13% in the median and were mostly too high, most of all in the magnets Fe and FeSn, at 1.7 and 2.6 times the measured."}, "notes": ["BoltzTraP2 interpolated the bands from 355 irreducible k-points. The sums over the Fermi surface are at 300 K, without spin–orbit coupling. The plasma frequency is Drude's, unscreened. All electrons are taken to have one mean free path λ, which isn't calculated. Correlations that make electrons heavier are left out."], "values": {"plasma_frequency_eV": 2.1, "rms_fermi_velocity_1e5_m_per_s": 1.53, "resistivity_times_mean_free_path_1e-16_ohm_m2": 21.4, "lowest_plasma_frequency_eV": 1.77, "highest_plasma_frequency_eV": 2.25, "resistivity_times_mean_free_path_along_best_axis_1e-16_ohm_m2": 18.8, "resistivity_times_mean_free_path_along_worst_axis_1e-16_ohm_m2": 29.7}, "structure": {"cell": {"a": 3.681, "c": 11.044}, "sites": [["Hf", "2g", 0, 0, 0.3323], ["Ta", "1a", 0, 0, 0], ["Ni", "1c", 0.5, 0.5, 0], ["Ni", "2e", 0, 0.5, 0.5], ["Ni", "2h", 0.5, 0.5, 0.3301], ["Ni", "4i", 0, 0.5, 0.1612]], "relaxed_in": "r²SCAN", "starting_structure": "a calculated one from the Alexandria database"}, "ground_state": {"method": "r²SCAN", "program": "dft", "energy_above_hull_meV_per_atom": 85, "magnetic_order": "none"}, "notes_on_the_results": {"notes": ["The plasma frequency is 2.25 eV in the ab plane and 1.77 along c, with a root mean square of 2.10. On their own k-mesh, these sums have 0.90 states per eV and atom at the Fermi level.", "The resistivity times λ is 18.8 × 10⁻¹⁶ Ω m² in the ab plane and 29.7 along c, with a harmonic mean of 21.4."]}, "run_times": {"this_property": ["r²SCAN single point with band energies (12 atoms, 288 k-points, bands at 60 k-points): 30 s on 4 vCPUs (Intel Xeon).", "r²SCAN single point with band energies, 4 runs (12 atoms, 288 k-points): from 13 s (bands at 140 k-points) to 38 s (bands at 320 k-points) on 16 vCPUs (Intel Xeon), summing to 1.7 min.", "BoltzTraP2, band interpolation and Boltzmann transport, 3 runs (12 atoms, 10 bands): from 7 s (60 irreducible k-points) to 12 s (355 irreducible k-points) on 4 vCPUs (AMD EPYC), summing to 27 s.", "Together these used 31 vCPU-minutes."]}}